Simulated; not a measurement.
{"formula": "YMnAlO5", "space_group": "Pbam", "property": "electronic permittivity and Born charges", "method": {"name": "HSE06 perturbation theory, with the ions held, on the structure from r²SCAN+U (U = 1.7 eV on Mn), in its magnetic order and averaged over that order's domains", "program": "dft", "known_error": "In our tests of HSE06 on 15 magnetic insulators, beside four in which it gave no value or didn't finish, the electronic permittivity was typically 6% from the measured one, and no crystal's mean error was much over 10%, except in two compounds of Eu, whose values were 20 and 51% too high."}, "notes": ["The indices and the reflectance, at normal incidence, hold well below the gap and above the vibrations, and the polarisability is by Clausius and Mossotti's relation. A single permittivity is a mean over directions, and the single index and the reflectance follow from the mean electronic permittivity. The principal indices are listed lowest first, and the birefringence is their spread.", "Tensors have x along a and y in the plane of a and b, and a Born tensor is that of the atom at its site's listed position, with a row for each direction of the field. An element's sites are numbered in the structure's order.", "The structure's stability wasn't tested in HSE06.", "The remaining notes are on the crystal's structure and ground state.", "In our tests on oxides, the gap in r²SCAN with a U missed measured ones by 0.5 eV on average, and was about as often too wide as too narrow.", "r²SCAN+U can choose the wrong magnetic order, or give one to a crystal that really has none."], "values": {"electronic_permittivity": 4.44, "refractive_index": 2.11, "principal_refractive_indices": [1.986, 2.135, 2.198], "birefringence": 0.212, "reflectance_below_the_gap": 0.127, "electronic_polarisability_Å3_per_formula_unit": 10.7, "electronic_permittivity_tensor": [[3.94, 0, 0], [0, 4.56, 0], [0, 0, 4.83]], "born_charges_e": [{"site": "Y", "mean": 3.73, "tensor": [[4.1, 0.5, 0], [0.88, 3.91, 0], [0, 0, 3.17]]}, {"site": "Mn", "mean": 3.91, "tensor": [[2.51, -0.56, 0], [-0.34, 3.63, 0], [0, 0, 5.59]]}, {"site": "Al", "mean": 3.29, "tensor": [[2.96, -0.33, 0], [-0.08, 3.71, 0], [0, 0, 3.18]]}, {"site": "O1", "mean": -2.31, "tensor": [[-1.88, 0.17, 0], [0.01, -2.61, 0], [0, 0, -2.44]]}, {"site": "O2", "mean": -2.09, "tensor": [[-1.69, -0.13, 0], [-0.17, -1.75, 0], [0, 0, -2.82]]}, {"site": "O3", "mean": -2.22, "tensor": [[-2.29, -0.66, 0], [-0.8, -1.25, 0], [0, 0, -3.13]]}, {"site": "O4", "mean": -2.15, "tensor": [[-1.86, 0.52, -0.04], [0.42, -2.82, 0.2], [0.09, 0.12, -1.78]]}]}, "structure": {"cell": {"a": 7.208, "b": 8.365, "c": 5.587}, "sites": [["Y", "4g", 0.1339, 0.331, 0], ["Mn", "4e", 0, 0, 0.2551], ["Al", "4h", 0.1067, 0.6419, 0.5], ["O", "4f", 0, 0.5, 0.2797], ["O", "4g", 0.1614, 0.0557, 0], ["O", "4h", 0.1587, 0.0704, 0.5], ["O", "8i", 0.1041, 0.791, 0.2521]], "relaxed_in": "r²SCAN+U (U = 1.7 eV on Mn)", "starting_structure": "a guess, made by putting other elements into another crystal's structure, and relaxing or resizing it with learned potentials"}, "ground_state": {"method": "r²SCAN+U", "program": "dft", "energy_above_hull_meV_per_atom": 0, "magnetic_order": "antiferromagnetic"}, "run_times": {"this_property": ["HSE06 single point (64 atoms, 8 k-points, spin-polarised): 4.5 min on 16 vCPUs (Intel Xeon).", "HSE06 DFPT permittivity and Born charges with their ground state (64 atoms, 8 k-points, further k-points of its own for the field's response, spin-polarised): 32 min on 32 vCPUs (Intel Xeon).", "Together these used 18 vCPU-hours."]}}